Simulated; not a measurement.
{"subject": "Diffusion of one Zr adatom at a B step (with a triangular microfacet) of Hf(0001)", "series": ["Adatoms at a B step (with a triangular microfacet) of Hf(0001), in which the adatom changes", "Zr adatoms at a B step (with a triangular microfacet) of metals' close-packed faces, in which the substrate's metal changes"], "substrate": "The cell has Hf₁₀₈ and one adatom, in 9.48 × 22.45 Å at 90°, and is 26.1 Å high. It was cut from the hcp crystal (a = 3.160 Å in PBEsol, and r²SCAN+rVV10's c/a of 1.577), with close-packed rows along x, and its lowest 54 atoms are held. The slab is the vicinal (1 0 -1 8) face, whose straight steps have no kinks and lie only four or five rows apart. The clean slab was relaxed in each semilocal method, also from one random shake, which found nothing lower by over 0.02 eV. No other reconstruction was tried, whatever the real face does.", "method": {"PBEsol": "Plane-wave PAW in the DFT code, with a cutoff of 420 eV (the middle of a smooth one), 4 × 2 k-points shifted off Γ, Gaussian smearing of 0.15 eV extrapolated to zero, and a dipole correction. Spin is collinear, with a free moment. Each site and saddle is converged to 0.03 eV/Å on DFT's own forces, and each saddle's DFT curvature along its path is negative or nearly zero, unless a doubt says otherwise. Forces had an SCF tolerance of 1e-6 eV an atom, which is looser than the default. Each energy had the default, and the program's search for lower electronic states. In a magnetic slab that search keeps the order of the slab's moments.", "r²SCAN+rVV10": "Converged in the same way at its own lattice constant (+0.8%), with a cutoff of 450 eV. PBEsol's points didn't give its barriers, so it had a search of its own, from those paths.", "RPBE": "Converged in the same way at its own lattice constant (+2.3%), with a cutoff of 420 eV. PBEsol's points didn't give its barriers, so it had a search of its own, from those paths.", "search": "The learned potential PET-MAD-S v1.6.0 and then PET-OMAD-S v1.0.0, corrected to this case's 60 PBEsol points, proposed the structures. From 24 unlike places it found 6 sites and traced 5 paths between sites, and 2 exchanges with one surface atom, of which DFT followed the lowest if it came within about 0.6 eV of the hops. Every energy here is DFT's, but which sites a saddle joins, and the stability of each point in other directions, rest on that corrected potential.", "left_out": "The energies have no zero-point or thermal part, and no spin–orbit coupling. The cell is neutral, and the surface has no defects but those named."}, "known_errors": ["Against 5 measured barriers along steps, r²SCAN+rVV10's median error is 35% (0.27 eV), and against 10 measured Ehrlich–Schwoebel barriers it is 0.15 eV (120% of their mean size), with 0.68 eV the worst. PBEsol's are 39% and 136%, and RPBE's 30% and 98%. Always guessing the median measured value would err by 18% and 0.05 eV (44%), so both miss our marks. It was noticed afterwards that one measured descent probably counts from a trap at the step's brink. Counted so, r²SCAN+rVV10's median error falls to 0.10 eV (85%), which still misses. Real steps have kinks, at which descent can be easier. On flat faces, mostly of metals, r²SCAN+rVV10's barriers have a median error of 26% against 87 measurements, which misses our mark of 20%.", "Against 26 measured adsorption energies of metal atoms, nearly all on metals, r²SCAN+rVV10's median error is 26% (0.53 eV; always guessing the measured median gives 15%), and it binds too strongly in 21. That misses our mark of 10%.", "A harder search from other starts, begun on another potential, was made for 7 random cases of this sort (1 slower one had not ended, and may do worse). It changed none of 27 barriers by over 0.03 eV, and 1 more had a value in only one of the searches. Rearranged structures are only met by chance, and it met one over 0.1 eV below the usual search's lowest in none of those cases.", "In 4 random cases at steps, one more layer with a finer k-mesh and more vacuum changed barriers by a mean of 0.02 eV (4% of their mean size) and at most 0.05 eV, and adsorption energies by a mean of 0.01 eV (1% or less of their mean size) and at most 0.01 eV. It changed one case's Ehrlich–Schwoebel barriers by more, from +0.09 to -0.06 eV by a hop, and from -0.07 to -0.16 by exchange. Wider terraces weren't tried. "], "meanings": "An adsorption energy is from the clean slab and the free atom, and is negative where the atom binds. The terrace's hop runs along the step, between the first and second rows behind the edge's own. A barrier for descending counts from the lowest site at the brink, or from the terrace's if the brink has none. An Ehrlich–Schwoebel barrier is the descent's saddle less that of the terrace's hop. In an exchange the adatom takes the place of an atom of the edge, and pushes it out to the step's foot. Exchange on the terrace and along the foot isn't covered, though on some (100) faces it is the terrace's easier move.", "doubts": ["Some of these results are doubtful; see the notes after them."], "energies_eV": {"barrier for hopping on the terrace": {"PBEsol": 0.032, "r²SCAN+rVV10": 0.057, "RPBE": 0.048}, "barrier for hopping along the step's foot": {"PBEsol": 0.133, "r²SCAN+rVV10": 0.096, "RPBE": 0.089}, "barrier for descending by a hop": {"PBEsol": 1.44, "r²SCAN+rVV10": 1.416, "RPBE": 1.355}, "Ehrlich–Schwoebel barrier, by a hop": {"PBEsol": 1.411, "RPBE": 1.361}, "barrier for descending by exchange": {"PBEsol": 0.122, "RPBE": 0.104}, "Ehrlich–Schwoebel barrier, by exchange": {"PBEsol": 0.094, "RPBE": 0.11}, "energy at the step's foot, from the terrace": {"r²SCAN+rVV10": -1.039, "RPBE": -0.969}, "adsorption energy at the step's foot": {"PBEsol": -6.607, "r²SCAN+rVV10": -5.844, "RPBE": -5.472}}, "not_found": ["The barrier for descending by exchange isn't given in r²SCAN+rVV10, as r²SCAN+rVV10's lowest route misses PBEsol's saddle, though it converged that at 0.11 eV. That route's top lies 0.40 eV above the site."], "agreement_between_methods": ["The barrier for hopping along the step's foot spans 0.044 eV among these 3 methods, or 42% of their mean size.", "The adsorption energy at the step's foot spans 1.135 eV among these 3 methods, or 19% of their mean size.", "Of descent by a hop and descent by exchange, descent by exchange is lower in PBEsol and RPBE.", "They agree on the sign of each energy that more than one of them gives."], "rates_per_second": {"about": "At 25, 100, 250 and 400 °C, for crossing one copy of that saddle from the site that its barrier counts from, by transition-state theory with no tunnelling or recrossing. Every method takes PBEsol's prefactors, which treat the adatom alone, on a held slab, as a quantum harmonic oscillator. The prefactors haven't been checked against measurements, and an error of 0.1 eV in a barrier changes a rate 49-fold at 25 °C and 5.6-fold at 400 °C.", "hopping on the terrace": {"prefactor": "1.5e12, 1.5e12, 1.5e12, 1.5e12 (from vibrations of 1.4, 1.8 and 4.9 THz at the site, and 1.7 and 5.0 THz across the saddle)", "note": "The barrier is under 3 kT from 25 °C in PBEsol, r²SCAN+rVV10 and RPBE. The motion is then no longer by separate hops, and the rate is only a scale.", "PBEsol": "4.2e11, 5.4e11, 7.2e11, 8.5e11", "r²SCAN+rVV10": "1.6e11, 2.5e11, 4.1e11, 5.5e11", "RPBE": "2.3e11, 3.3e11, 5.1e11, 6.4e11", "fastest_over_slowest": "2.6, 2.2, 1.7, 1.5"}, "hopping along the step's foot": {"prefactor": "1.9e12, 1.9e12, 1.9e12, 1.9e12 (from vibrations of 1.6, 3.9 and 4.9 THz at the site, and 3.6 and 4.7 THz across the saddle)", "note": "The barrier is under 3 kT from 100 °C in r²SCAN+rVV10 and RPBE, and from 250 °C in PBEsol. The motion is then no longer by separate hops, and the rate is only a scale.", "PBEsol": "1.1e10, 3.0e10, 9.8e10, 1.9e11", "r²SCAN+rVV10": "4.5e10, 9.4e10, 2.2e11, 3.6e11", "RPBE": "5.9e10, 1.2e11, 2.6e11, 4.0e11", "fastest_over_slowest": "5.5, 3.9, 2.7, 2.1"}, "descending by a hop": {"prefactor": "1.0e12, 1.0e12, 1.0e12, 1.0e12 (from vibrations of 1.2, 2.2 and 5.0 THz at the site, and 3.3 and 4.0 THz across the saddle)", "PBEsol": "4.8e-13, 3.7e-8, 1.4e-2, 1.7e1", "r²SCAN+rVV10": "1.2e-12, 7.8e-8, 2.4e-2, 2.6e1", "RPBE": "1.3e-11, 5.2e-7, 9.2e-2, 7.5e1", "fastest_over_slowest": "27, 14, 6.6, 4.3"}, "descending by exchange": {"prefactor": "1.5e12, 1.5e12, 1.5e12, 1.5e12 (assumed to be that for hopping on the terrace, so these rates may be tenfold off or more)", "note": "The barrier is under 3 kT from 250 °C in PBEsol and RPBE. The motion is then no longer by separate hops, and the rate is only a scale.", "PBEsol": "1.3e10, 3.3e10, 9.8e10, 1.8e11", "RPBE": "2.6e10, 5.8e10, 1.5e11, 2.4e11", "fastest_over_slowest": "2, 1.8, 1.5, 1.4"}}, "sites_and_saddles_in_PBEsol": {"terrace site": {"nearest_neighbours_A": "1 Hf at 2.77, 1 Hf at 2.78, 1 Hf at 3.26", "distance_beyond_the_edge's_row_A": -4.04, "height_over_the_edge's_row_A": 2.21, "most_displaced_atom_of_the_slab": "Hf, by 0.17 Å", "adatom's_Hirshfeld_moment_muB": 0.46, "cell's_moment_muB": 0.67, "change_in_the_work_function_eV": -0.26, "atoms_around_the_adatom_A": "Zr 0.00 0.00 0.00; Hf -0.85 -0.84 -2.50; Hf 0.74 1.88 -1.91; Hf 2.18 -0.82 -2.28; Hf -2.34 1.77 -1.70; Hf 3.90 1.82 -1.69; Hf -0.86 4.39 -1.24; Hf 0.72 -3.61 -2.87"}, "saddle on the terrace": {"energy_over_the_terrace_site_eV": 0.032, "nearest_neighbours_A": "1 Hf at 2.71, 1 Hf at 2.97, 1 Hf at 2.99", "distance_beyond_the_edge's_row_A": -3.97, "height_over_the_edge's_row_A": 2.24, "most_displaced_atom_of_the_slab": "Hf, by 0.19 Å", "adatom's_Hirshfeld_moment_muB": 0.35, "cell's_moment_muB": 0.4, "change_in_the_work_function_eV": -0.27, "adatom's_rough_share_of_the_motion_along_the_path": 0.86, "atoms_around_the_adatom_A": "Zr 0.00 0.00 0.00; Hf 0.03 1.81 -2.01; Hf -1.48 -0.88 -2.42; Hf 1.54 -0.88 -2.41; Hf -3.08 1.73 -1.71; Hf 3.15 1.73 -1.71"}, "site at the brink": {"energy_over_the_terrace_site_eV": 0.004, "nearest_neighbours_A": "1 Hf at 2.60, 1 Hf at 3.00, 1 Hf at 3.05", "distance_beyond_the_edge's_row_A": -1.65, "height_over_the_edge's_row_A": 2.13, "most_displaced_atom_of_the_slab": "Hf, by 0.32 Å", "adatom's_Hirshfeld_moment_muB": 0.0, "change_in_the_work_function_eV": -0.24, "atoms_around_the_adatom_A": "Zr 0.00 0.00 0.00; Hf 0.08 -0.51 -2.55; Hf -1.41 2.07 -1.65; Hf 1.56 2.05 -1.64; Hf -2.96 -0.45 -2.09; Hf 3.14 -0.45 -2.09"}, "saddle of the descent by a hop": {"energy_over_the_terrace_site_eV": 1.443, "nearest_neighbours_A": "2 Hf at 2.61", "distance_beyond_the_edge's_row_A": 0.78, "height_over_the_edge's_row_A": 1.43, "most_displaced_atom_of_the_slab": "Hf, by 0.37 Å", "adatom's_Hirshfeld_moment_muB": 0.0, "change_in_the_work_function_eV": -0.13, "adatom's_rough_share_of_the_motion_along_the_path": 0.92, "atoms_around_the_adatom_A": "Zr 0.00 0.00 0.00; Hf 1.91 -0.43 -1.72; Hf -1.92 -0.43 -1.71; Hf -0.01 -2.73 -1.94; Hf -0.01 0.91 -3.49; Hf 3.16 -3.12 -2.06; Hf -3.17 -3.12 -2.07; Hf 1.58 3.55 -2.99; Hf -1.59 3.55 -2.99; Hf 1.59 -1.79 -4.28; Hf -1.60 -1.79 -4.28"}, "saddle of the descent by exchange": {"energy_over_the_terrace_site_eV": 0.126, "nearest_neighbours_A": "1 Hf at 2.71, 1 Hf at 2.81, 1 Hf at 3.06", "distance_beyond_the_edge's_row_A": -1.2, "height_over_the_edge's_row_A": 1.96, "most_displaced_atom_of_the_slab": "Hf, by 0.47 Å", "adatom's_Hirshfeld_moment_muB": 0.41, "cell's_moment_muB": 0.74, "change_in_the_work_function_eV": -0.21, "adatom's_rough_share_of_the_motion_along_the_path": 0.5, "atoms_around_the_adatom_A": "Zr 0.00 0.00 0.00; Hf -0.43 2.08 -1.70; Hf 1.22 -1.10 -2.28; Hf -1.95 -1.00 -2.14; Hf 2.49 1.51 -1.58; Hf -3.45 1.57 -1.58"}, "site at the step's foot": {"nearest_neighbours_A": "1 Hf at 2.75, 1 Hf at 2.78, 1 Hf at 2.91, 1 Hf at 3.24", "distance_beyond_the_edge's_row_A": 2.51, "height_over_the_edge's_row_A": -0.17, "most_displaced_atom_of_the_slab": "Hf, by 0.29 Å", "adatom's_Hirshfeld_moment_muB": 0.0, "change_in_the_work_function_eV": -0.05, "atoms_around_the_adatom_A": "Zr 0.00 0.00 0.00; Hf -0.52 1.72 -2.09; Hf -0.45 -2.72 -0.33; Hf 1.03 -1.09 -2.49; Hf -2.00 -1.03 -2.33; Hf 2.55 1.49 -1.80; Hf 2.58 -2.39 -0.34"}, "saddle along the step's foot": {"energy_over_the_terrace_site_eV": -1.064, "nearest_neighbours_A": "1 Hf at 2.87, 2 Hf at 2.98, 1 Hf at 3.02, 1 Hf at 3.03", "distance_beyond_the_edge's_row_A": 2.59, "height_over_the_edge's_row_A": -0.05, "most_displaced_atom_of_the_slab": "Hf, by 0.12 Å", "adatom's_Hirshfeld_moment_muB": 0.0, "change_in_the_work_function_eV": -0.04, "adatom's_rough_share_of_the_motion_along_the_path": 0.78, "atoms_around_the_adatom_A": "Zr 0.00 0.00 0.00; Hf 0.01 -1.16 -2.63; Hf -1.53 1.51 -2.06; Hf 1.55 1.51 -2.05; Hf -1.51 -2.58 -0.47; Hf 1.53 -2.57 -0.47"}}, "clean_surface": {"work_function_eV": {"PBEsol": 4.03, "r²SCAN+rVV10": 4.02, "RPBE": 3.82}, "largest_Hirshfeld_moment_of_an_atom_muB": {"PBEsol": 0.0, "r²SCAN+rVV10": 0.84, "RPBE": 0.0}}, "free_atom": {"moment_muB": {"PBEsol": 4.0, "r²SCAN+rVV10": 4.0, "RPBE": 2.0}, "note": "Each is that method's lowest state, while the real atom has 2 unpaired electrons (by ASE's table)."}, "notes_on_the_results": {"doubts": ["At the saddle along the step's foot the curvature along the estimated path is +0.10 eV/Å² in PBEsol, so it may be a shallow dip beside a slightly higher saddle.", "For the site at the brink, the program warned in RPBE that it couldn't confirm the electronic state as the lowest.", "The clean slab is magnetic in r²SCAN+rVV10 (up to 0.84 μB on an atom), but not in PBEsol and RPBE. That magnetism may be an error of the functional, which its values then carry."]}, "run_times": ["r²SCAN+rVV10 relaxation of a bulk metal in the DFT code (2 atoms): 16 s on 8 vCPUs (AMD EPYC).", "r²SCAN+rVV10 relaxation of a clean slab (108 atoms): 656 s on one H100.", "PBEsol relaxation of a bulk metal in the DFT code (2 atoms): 10 s on 8 vCPUs (AMD EPYC).", "PBEsol relaxation of a clean slab, 2 runs (108 atoms): 37 to 56 s each on one H100.", "search for sites and paths on the learned potential PET-MAD-S v1.6.0 (109 atoms): 573 s on 8 vCPUs (AMD EPYC).", "PBEsol single points that steer the search in the DFT code, 12 runs (109 atoms): 24 to 69 s each on one H100.", "search for sites and paths on the learned potential PET-OMAD-S v1.0.0, corrected to the DFT points so far, 10 runs (109 atoms): 140 to 965 s each on 8 vCPUs (AMD EPYC, Intel Xeon).", "PBEsol points that settle a minimum, and its search for lower states, in the DFT code, 4 runs (109 atoms): 81 to 86 s each on one H100.", "PBEsol points that settle a saddle, and its search for lower states, in the DFT code, 7 runs (109 atoms): 86 to 228 s each on one H100.", "PBEsol single point of a clean slab, with the search for lower states, in the DFT code (108 atoms): 53 s on one H100.", "PBEsol states of a free atom in the DFT code (1 atoms): 100 s on 8 vCPUs (AMD EPYC).", "PBEsol single points for the adatom's vibrations in the DFT code, 6 runs (109 atoms): 49 to 111 s each on one H100.", "r²SCAN+rVV10 single point of a clean slab, with the search for lower states, in the DFT code (108 atoms): 179 s on one H100.", "r²SCAN+rVV10 states of a free atom in the DFT code (1 atoms): 291 s on 8 vCPUs (AMD EPYC).", "r²SCAN+rVV10 points that settle a minimum, and its search for lower states, in the DFT code, 4 runs (109 atoms): 281 to 568 s each on one H100.", "r²SCAN+rVV10 points that settle a saddle, and its search for lower states, in the DFT code, 8 runs (109 atoms): 318 to 717 s each on one H100.", "r²SCAN+rVV10 single points that steer the search in the DFT code, 2 runs (109 atoms): 248 to 275 s each on one H100.", "RPBE relaxation of a bulk metal in the DFT code (2 atoms): 22 s on 8 vCPUs (AMD EPYC).", "RPBE relaxation of a clean slab, 2 runs (108 atoms): 85 to 247 s each on one H100.", "RPBE single point of a clean slab, with the search for lower states, in the DFT code (108 atoms): 235 s on one H100.", "RPBE states of a free atom in the DFT code (1 atoms): 22 s on 8 vCPUs (AMD EPYC).", "RPBE points that settle a minimum, and its search for lower states, in the DFT code, 3 runs (109 atoms): 271 to 295 s each on one H100.", "RPBE points that settle a saddle, and its search for lower states, in the DFT code, 6 runs (109 atoms): 190 to 357 s each on one H100.", "RPBE single points that steer the search in the DFT code (109 atoms): 92 s on one H100."]}